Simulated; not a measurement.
{"formula": "BaSnAs2", "space_group": "I-42d", "property": "orbital make-up of the electronic states", "method": {"name": "r²SCAN+rVV10, with Löwdin's projections of the states", "program": "our DFT code", "known_error": "In our tests on 61 crystals, our DFT code and VASP agreed within 0.05 eV on a centre and 1 point on a share nine times in ten, but another choice of orbitals often changes a share by 10 to 60% of itself, and typically moves a centre by 0.1 eV, or by 0.3 for an early metal's d and 0.7 for a metal's p."}, "notes": ["Our DFT code projects the states on free atoms' orbitals, made orthogonal by Löwdin's method, and our own script averages over energy, so counts and shares are approximate.", "A shell's centre is the mean energy of the middle 80% of its filled states, over all its element's atoms, and its marks are the means around their 10% and 90% points. Its count includes its share of the bonds, so a formally empty shell has one too.", "Energies are from the valence-band top, and states are counted down to −17 eV. A shell may have gaps between its marks, so its centre is a mean and needn't be a level. Weight in a distant band can pull a mark far out, and the centre too.", "The shares of the highest filled and the lowest empty state are means over any states that are degenerate with them. Those within 0.3 eV can differ, since a flatter band nearby can outweigh that state.", "The rest of the states lies in shells that aren't named, such as most elements' outer s, or in no orbital, as between the atoms. Most metals' empty p shells aren't projected on, so their neighbours' counts and shares take in part of that weight.", "The empty d shell of Ba is projected on for the shares, and not for the counts.", "The d shell of Ba is wide enough to take in part of the neighbours' states, so its weight in the filled states can be too high.", "These states are calculated without spin–orbit coupling, which would split Ba 5p and Sn 5p."], "caution": "The crystal's structure or ground state is in some doubt; see the notes after the results.", "structure": {"cell": {"a": 7.686, "c": 8.42}, "sites": [["Ba", "4a", 0, 0, 0], ["Sn", "4b", 0, 0, 0.5], ["As", "8d", 0.3195, 0.25, 0.125]], "relaxed_in": "r²SCAN+rVV10", "starting_structure": "a calculated one from the Alexandria database"}, "values": {"filled_shells": {"Ba 5p": {"electrons_per_atom": 6.0, "centre_eV": -14.16, "lower_mark_eV": -14.4, "upper_mark_eV": -13.6}, "Sn 5s": {"electrons_per_atom": 1.3, "centre_eV": -8.64, "lower_mark_eV": -12.2, "upper_mark_eV": -5.6}, "Sn 5p": {"electrons_per_atom": 2.3, "centre_eV": null, "lower_mark_eV": null, "upper_mark_eV": -2.2}, "As 4s": {"electrons_per_atom": 1.7, "centre_eV": -10.76, "lower_mark_eV": -12.4, "upper_mark_eV": -5.9}, "As 4p": {"electrons_per_atom": 4.1, "centre_eV": -2.58, "lower_mark_eV": -5.8, "upper_mark_eV": -1.2}}, "shares_within_0.3_eV_of_the_valence_band_top_percent": {"As 4p": 91, "Ba 5d": 3, "As 4s": 1, "Sn 5p": 1, "the rest": 3}, "shares_within_0.3_eV_of_the_conduction_band_bottom_percent": {"Ba 5d": 35, "As 4p": 28, "Sn 5s": 21, "As 4s": 5, "Sn 5p": 5, "the rest": 6}, "shares_of_the_highest_filled_state_percent": {"As 4p": 96, "Ba 5d": 2, "the rest": 1}, "shares_of_the_lowest_empty_state_percent": {"Ba 5d": 40, "Sn 5s": 27, "As 4p": 21, "As 4s": 4, "Sn 5p": 3, "the rest": 5}}, "ground_state": {"method": "r²SCAN+rVV10", "program": "our DFT code", "energy_above_hull_meV_per_atom": 51, "magnetic_order": "none"}, "notes_on_the_results": {"notes": ["Part of Sn 5p lies far down, among the s bands, which pull its lower mark down to −11.2 eV, and can pull its centre too, which comes out at −4.93 eV, so neither is given as a value.", "The highest energy at which Ba 5p holds most of the states is −13.95 eV, and the next band begins 1.15 eV above that.", "The remaining notes are on the crystal's structure and ground state.", "Another structure of this formula, one from Alexandria in space group C2/c, lies 44 meV per atom below the crystal.", "At its size, the gap in r²SCAN+rVV10 is typically 20 to 40% too narrow, by our tests, and can be under half the real one."]}, "run_times": {"this_property": ["Our DFT code, r²SCAN+rVV10 single point with density of states, 2 runs (8 atoms, 6×6×6 k-mesh, 10×10×10 k-mesh for the density of states): 23 to 39 s each on 16 vCPUs.", "Of these, the runs added for the analysis of the shells (methods run: r²SCAN+rVV10) used 6.1 vCPU-minutes.", "Of these, the runs added for the analysis of the band edges (methods run: r²SCAN+rVV10) used 10 vCPU-minutes.", "A calculation may also rest on runs that weren't added for it."]}}